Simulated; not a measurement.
{"material": "amorphous SiO₂/largely crystalline HfO₂ with an oxide layer of 75% Ta and 25% B", "family": "dipole layers between amorphous silica and largely crystalline hafnia", "design": {"dopant": "Ta", "codopant": "B", "share": 25}, "added_cations_1e14_per_cm2": {"B": 1.81, "Ta": 5.44}, "method": "Learned potentials made this structure. NEP89 quenched the two films, and PET-MAD relaxed them, and then, with every mass set to 25 u, melted the middle of the stack at 5000 K, held it at 3200 K for 4.5 ps, cooled it to 1400 K in 9 ps and then to 100 K, and relaxed it. r²SCAN at 500 eV (PAW, Γ point, dipole correction) then relaxed it for up to 12 steps, towards 0.12 eV/Å. Atoms tagged 0 stayed where the potentials put them, and those tagged 2 moved as one body. The undoped stacks' and crystalline oxides' values were calculated beforehand in the DFT code, with the same PAW files. A threshold shift is the vacuum step of a blank, which is the same stack with a layer of HfO₂, less this stack's.", "check_against_measurements": "This method missed its check: for six elements, differences between mean shifts were 0.32 V off, where 0.25 was allowed and predicting no change gives 0.44. That supports a large change's direction, and not its size. The other quantities are unchecked.", "limits": "There is no silicon channel, gate metal or fixed charge, and the layer was put at the interface by hand. The potentials have no explicit long-range electrostatics. PET-MAD's energies favour large dipoles more than r²SCAN's do, so it probably exaggerates differences between layers. The slab's free faces can set its gap. The melt's height is fixed by an assumed volume for each oxide, which the added thickness mostly repeats.", "note": "This is one small glass. Its step scatters from glass to glass by 0.6 to 1.2 V, depending on the layer, so only the mean of many is a prediction. A state's shares are as the DFT code divides it among the atoms, and another division would give other shares.", "zero_of_the_shifts": "The blank only adds HfO₂ to HfO₂, which should shift nothing, yet its vacuum step lies 0.26 ± 0.05 V from that of the stack with no layer, for an unknown cause. So the zero of these shifts is unsure by about that much, and those from the blank were mostly more negative than the measured ones. This layer's mean shift is negative from the blank and positive from the stack with no layer, so the calculation doesn't show which way it moves a threshold.", "threshold_shift_of_all_cells_V": {"mean": -0.189, "standard_error": 0.071, "cells": 127, "mean_from_the_stack_with_no_layer": 0.075}, "r2SCAN": {"vacuum_step_hafnia_less_silica_eV": -0.314, "slab_gap_eV": 2.958, "highest_filled_state_shares": {"O": 0.96, "Si": 0.0, "Hf": 0.04, "Ta": 0.0, "B": 0.0}, "lowest_empty_state_shares": {"O": 0.36, "Si": 0.0, "Hf": 0.03, "Ta": 0.6, "B": 0.01}, "threshold_shift_V": -1.363, "largest_force_left_eV_per_angstrom": 0.061, "dopants": {"B": {"effective_coordination_number": 2.9, "oxygen_bond_angstrom": 1.374, "share_of_its_oxygens_on_Si": 0.17, "share_of_its_oxygens_on_Hf": 0.5}, "Ta": {"effective_coordination_number": 4.94, "oxygen_bond_angstrom": 1.937, "share_of_its_oxygens_on_Si": 0.12, "share_of_its_oxygens_on_Hf": 0.65}}, "Si_O_Si_bridges": 46, "oxygens_on_one_Si": 4, "O_O_bonds": 0}, "structure_from_the_learned_potentials": {"cell_angstrom": [10.5, 10.5, 30.0], "elements": "O O O O Si O O Si Si Si O O Si O O O O Si Si O O O O O Si Si O Si O O O O O Si Si Si O Si Si Si Si O O O O O O Si O O O O O O O O O O Si Si Si O O Si O O Si O O O Si O O O Hf O O Hf O O O Hf O O Hf O Hf Hf O O O O Hf Hf Hf O O O Hf Hf O O O O O O O Hf Hf Hf Hf O O Hf Hf O O O O Hf O O Hf Hf O Hf O Hf O O O Hf O O O O O O Hf O O O O O O O O O Ta Ta O Ta O Ta O O O O O O O Ta O B O O O O Ta B", "tags": "01001011111001110110111010011010100000000111001001101010000100000110111021211212122221222112111221122222221111111222111112112112121212122222121111111111111111111111111111", "positions_angstrom": [[6.782, 2.084, 7.649], [9.961, 8.256, 10.654], [2.41, 1.189, 8.447], [6.141, 0.869, 5.41], [1.879, 6.622, 11.779], [6.708, 7.78, 6.678], [5.748, 6.916, 12.017], [10.243, 0.607, 11.68], [10.21, 5.212, 9.932], [7.092, 7.801, 12.357], [1.824, 3.097, 11.7], [4.824, 8.987, 5.531], [7.979, 6.825, 7.096], [3.628, 0.773, 10.638], [4.796, 6.321, 9.703], [1.0, 5.963, 10.588], [10.348, 5.186, 8.331], [2.327, 0.373, 9.851], [8.647, 7.54, 10.001], [9.706, 1.882, 8.052], [1.141, 0.598, 10.897], [8.638, 7.526, 12.893], [8.833, 5.967, 10.371], [5.014, 4.557, 7.847], [5.024, 0.05, 10.896], [10.426, 5.354, 6.716], [1.465, 5.712, 6.264], [0.263, 3.345, 12.031], [2.221, 9.323, 9.405], [2.702, 5.34, 8.542], [10.076, 3.758, 10.625], [10.083, 3.88, 6.16], [10.139, 1.949, 12.568], [9.359, 0.531, 8.886], [7.016, 2.098, 6.036], [4.957, 0.007, 6.138], [5.346, 5.989, 5.588], [6.513, 0.741, 8.506], [1.21, 9.049, 8.17], [5.143, 7.518, 6.198], [9.977, 2.309, 6.505], [7.441, 8.262, 10.815], [10.036, 9.835, 12.673], [2.688, 5.412, 12.478], [9.336, 6.486, 6.221], [7.905, 10.429, 8.525], [5.007, 8.98, 10.484], [2.366, 6.455, 7.415], [0.948, 1.643, 6.17], [5.169, 0.254, 12.476], [6.094, 0.915, 10.05], [7.331, 5.355, 7.285], [0.854, 7.465, 12.738], [8.602, 1.874, 5.696], [3.963, 3.966, 10.478], [1.222, 7.476, 7.96], [6.362, 3.542, 5.636], [3.753, 7.246, 7.061], [2.174, 0.802, 6.85], [4.666, 7.431, 10.868], [5.979, 4.816, 6.566], [10.334, 9.829, 8.445], [5.356, 10.391, 7.735], [4.13, 4.898, 9.163], [1.809, 9.721, 6.822], [3.118, 7.569, 11.353], [3.166, 3.958, 11.919], [3.577, 0.885, 6.03], [9.189, 0.747, 10.473], [4.478, 9.21, 14.687], [10.003, 8.25, 12.297], [8.545, 7.534, 8.416], [7.74, 5.544, 22.764], [2.438, 6.194, 20.899], [2.488, 6.664, 23.061], [8.715, 3.368, 14.596], [7.534, 0.646, 18.437], [9.49, 1.412, 23.062], [9.422, 1.309, 20.973], [7.738, 8.071, 22.572], [6.952, 8.976, 19.602], [4.238, 4.08, 24.161], [4.23, 2.823, 22.577], [5.989, 8.036, 24.523], [2.488, 1.415, 23.062], [4.234, 8.387, 19.8], [5.991, 6.662, 23.055], [4.238, 9.329, 24.158], [2.491, 5.23, 24.59], [7.073, 2.717, 16.637], [1.786, 10.15, 16.565], [0.736, 8.07, 22.574], [8.612, 7.802, 19.387], [3.205, 3.177, 15.037], [5.164, 6.417, 16.613], [5.992, 5.228, 24.584], [0.737, 2.821, 22.579], [4.266, 0.502, 18.621], [4.226, 1.62, 20.216], [5.99, 1.413, 23.06], [9.49, 2.785, 24.532], [2.486, 8.037, 24.53], [5.989, 10.477, 24.587], [2.49, 10.479, 24.588], [4.238, 0.298, 22.768], [7.738, 2.82, 22.576], [4.048, 4.585, 16.28], [0.64, 0.232, 20.34], [7.949, 4.755, 20.638], [4.334, 6.601, 20.358], [0.663, 1.483, 16.822], [0.381, 8.211, 15.912], [9.373, 6.663, 20.97], [0.739, 9.326, 24.159], [7.74, 9.325, 24.157], [9.49, 10.475, 24.589], [1.477, 5.283, 15.7], [7.04, 1.342, 13.849], [6.159, 6.084, 20.931], [7.818, 0.304, 20.357], [1.711, 9.354, 19.414], [7.74, 0.296, 22.77], [8.043, 4.238, 17.577], [3.314, 9.27, 18.354], [9.488, 8.034, 24.527], [0.555, 5.75, 20.266], [2.446, 1.172, 20.927], [7.741, 4.079, 24.157], [9.477, 9.449, 20.14], [9.488, 5.228, 24.586], [2.497, 2.694, 17.11], [0.74, 4.077, 24.163], [10.498, 7.044, 18.636], [5.988, 2.788, 24.528], [9.532, 0.762, 15.883], [0.74, 0.294, 22.769], [0.741, 5.543, 22.77], [2.488, 2.787, 24.534], [9.491, 6.662, 23.057], [4.23, 8.073, 22.574], [9.892, 4.229, 20.409], [4.238, 5.546, 22.769], [6.041, 1.198, 20.931], [0.492, 1.268, 18.697], [8.238, 8.442, 17.42], [5.273, 8.398, 17.316], [9.539, 5.656, 16.249], [9.932, 3.244, 16.875], [8.029, 1.776, 15.384], [5.442, 0.351, 14.324], [0.102, 4.47, 13.202], [3.108, 4.245, 18.003], [3.874, 3.448, 19.479], [10.385, 4.158, 15.097], [4.241, 1.517, 15.111], [4.208, 5.9, 18.445], [1.209, 2.703, 14.952], [2.377, 7.87, 16.971], [5.17, 6.944, 14.712], [3.929, 3.381, 13.21], [6.638, 0.031, 15.922], [6.827, 9.572, 17.631], [7.371, 3.478, 19.293], [5.32, 8.204, 14.314], [6.764, 5.466, 16.691], [8.091, 5.856, 18.928], [6.456, 8.692, 13.6], [1.501, 5.153, 18.383], [0.59, 6.557, 16.868], [1.516, 8.843, 16.389]]}, "structure_after_r2SCAN": {"cell_angstrom": [10.5, 10.5, 30.0], "elements": "O O O O Si O O Si Si Si O O Si O O O O Si Si O O O O O Si Si O Si O O O O O Si Si Si O Si Si Si Si O O O O O O Si O O O O O O O O O O Si Si Si O O Si O O Si O O O Si O O O Hf O O Hf O O O Hf O O Hf O Hf Hf O O O O Hf Hf Hf O O O Hf Hf O O O O O O O Hf Hf Hf Hf O O Hf Hf O O O O Hf O O Hf Hf O Hf O Hf O O O Hf O O O O O O Hf O O O O O O O O O Ta Ta O Ta O Ta O O O O O O O Ta O B O O O O Ta B", "tags": "01001011111001110110111010011010100000000111001001101010000100000110111021211212122221222112111221122222221111111222111112112112121212122222121111111111111111111111111111", "positions_angstrom": [[6.782, 2.084, 7.649], [10.069, 8.212, 10.614], [2.41, 1.189, 8.447], [6.141, 0.869, 5.41], [1.991, 6.588, 11.762], [6.708, 7.78, 6.678], [5.854, 6.898, 12.033], [10.301, 0.563, 11.66], [10.304, 5.188, 9.947], [7.238, 7.728, 12.335], [2.008, 2.99, 11.704], [4.824, 8.987, 5.531], [7.979, 6.825, 7.096], [3.673, 0.668, 10.729], [4.808, 6.311, 9.727], [1.096, 5.966, 10.562], [10.348, 5.186, 8.331], [2.398, 0.343, 9.848], [8.74, 7.506, 9.989], [9.706, 1.882, 8.052], [1.176, 0.559, 10.845], [8.78, 7.401, 12.83], [8.916, 5.935, 10.366], [5.014, 4.557, 7.847], [5.12, 0.031, 10.965], [10.426, 5.354, 6.716], [1.465, 5.712, 6.264], [0.46, 3.272, 12.07], [2.274, 9.305, 9.367], [2.702, 5.34, 8.542], [10.242, 3.757, 10.694], [10.083, 3.88, 6.16], [10.282, 1.89, 12.567], [9.359, 0.531, 8.886], [7.016, 2.098, 6.036], [4.957, 0.007, 6.138], [5.346, 5.989, 5.588], [6.513, 0.741, 8.506], [1.21, 9.049, 8.17], [5.143, 7.518, 6.198], [9.977, 2.309, 6.505], [7.552, 8.243, 10.814], [10.104, 9.772, 12.635], [2.824, 5.365, 12.403], [9.336, 6.486, 6.221], [7.905, 10.429, 8.525], [5.122, 8.966, 10.533], [2.366, 6.455, 7.415], [0.948, 1.643, 6.17], [5.441, 0.232, 12.532], [6.1, 0.934, 10.047], [7.331, 5.355, 7.285], [0.964, 7.417, 12.721], [8.602, 1.874, 5.696], [4.046, 3.91, 10.43], [1.222, 7.476, 7.96], [6.362, 3.542, 5.636], [3.753, 7.246, 7.061], [2.174, 0.802, 6.85], [4.751, 7.421, 10.902], [5.979, 4.816, 6.566], [10.334, 9.829, 8.445], [5.356, 10.391, 7.735], [4.13, 4.898, 9.163], [1.809, 9.721, 6.822], [3.208, 7.583, 11.388], [3.321, 3.897, 11.91], [3.577, 0.885, 6.03], [9.217, 0.735, 10.48], [5.008, 9.132, 15.016], [10.117, 8.188, 12.263], [8.545, 7.534, 8.416], [8.715, 5.084, 22.846], [3.405, 5.815, 20.97], [3.463, 6.203, 23.142], [9.342, 3.004, 14.906], [8.476, 0.276, 18.517], [10.465, 0.952, 23.144], [10.381, 0.896, 21.057], [8.713, 7.61, 22.654], [7.865, 8.605, 19.675], [5.213, 3.62, 24.242], [5.205, 2.363, 22.659], [6.964, 7.576, 24.605], [3.463, 0.955, 23.144], [5.124, 8.076, 19.874], [6.966, 6.202, 23.137], [5.213, 8.869, 24.24], [3.466, 4.769, 24.672], [7.778, 2.336, 16.87], [2.557, 9.862, 16.649], [1.71, 7.61, 22.656], [9.535, 7.434, 19.436], [3.74, 3.127, 15.077], [6.015, 6.09, 16.717], [6.967, 4.768, 24.666], [1.712, 2.361, 22.661], [5.222, 0.15, 18.69], [5.188, 1.234, 20.316], [6.965, 0.952, 23.142], [10.464, 2.325, 24.614], [3.461, 7.577, 24.612], [6.964, 10.016, 24.669], [3.465, 10.018, 24.67], [5.213, -0.162, 22.85], [8.713, 2.36, 22.658], [4.868, 4.33, 16.352], [1.6, -0.146, 20.414], [8.913, 4.405, 20.72], [5.288, 6.312, 20.487], [1.445, 1.202, 16.92], [1.261, 7.866, 15.965], [10.317, 6.289, 21.026], [1.714, 8.865, 24.241], [8.714, 8.865, 24.239], [10.465, 10.015, 24.67], [2.316, 4.868, 15.681], [7.66, 1.053, 13.96], [7.125, 5.734, 21.004], [8.773, -0.086, 20.44], [2.628, 8.988, 19.446], [8.715, -0.165, 22.852], [8.855, 3.876, 17.677], [4.237, 8.943, 18.397], [10.463, 7.574, 24.608], [1.511, 5.406, 20.313], [3.417, 0.746, 21.004], [8.716, 3.618, 24.239], [10.425, 9.058, 20.189], [10.463, 4.768, 24.668], [3.254, 2.454, 17.13], [1.715, 3.617, 24.245], [11.401, 6.678, 18.664], [6.963, 2.328, 24.61], [10.247, 0.493, 16.044], [1.715, -0.166, 22.851], [1.716, 5.082, 22.852], [3.463, 2.327, 24.616], [10.466, 6.201, 23.139], [5.205, 7.612, 22.656], [10.859, 3.884, 20.445], [5.213, 5.086, 22.851], [6.998, 0.774, 21.016], [1.407, 0.916, 18.784], [9.108, 8.124, 17.469], [6.147, 8.041, 17.439], [10.417, 5.413, 16.287], [10.743, 2.999, 17.065], [8.63, 1.329, 15.606], [5.996, 0.209, 14.337], [0.424, 4.32, 13.315], [4.046, 3.897, 18.094], [4.784, 3.026, 19.538], [11.0, 3.848, 15.193], [4.933, 1.514, 15.067], [5.171, 5.542, 18.572], [1.817, 2.409, 14.975], [3.254, 7.57, 17.015], [5.776, 6.83, 14.875], [4.176, 3.383, 13.165], [7.31, -0.256, 16.034], [7.693, 9.23, 17.73], [8.254, 3.128, 19.422], [5.766, 8.113, 14.536], [7.622, 5.144, 16.73], [9.014, 5.486, 18.982], [6.731, 8.652, 13.601], [2.472, 4.869, 18.425], [1.53, 6.213, 16.907], [2.359, 8.546, 16.46]]}, "run_times": ["melt and quench of 2 cells with the learned potential PET-MAD, 64 runs (170 atoms): 2,229 to 7,857 s each on 4 vCPUs (AMD EPYC, Intel Xeon).", "r²SCAN relaxation, 128 runs (170 atoms): 117 to 1,176 s each on 16 vCPUs (AMD EPYC, Intel Xeon).", "HSE06 single point, 4 runs (170 atoms): 427 to 1,407 s each on 16 vCPUs (AMD EPYC, Intel Xeon)."]}